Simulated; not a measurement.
{"title": "Dissociative adsorption, on bare Ir(111): Hf(NMe₂)₄ dissociates at its bond to NMe₂", "sort": "dissociative adsorption", "process": "Steps of this sort occur in chemical vapour and atomic layer deposition. These molecules and this surface are one of many combinations that were calculated for comparison, and need not be a working process.", "equation": "Hf(NMe₂)₄ → Hf(NMe₂)₃* + NMe₂*", "notation": "A star marks what is bound to the surface. NMe₂ is dimethylamido.", "surface": "bare Ir(111)", "molecules": ["Hf(NMe₂)₄, tetrakis(dimethylamido)hafnium (TDMAH)"], "series": [{"series": "on several surfaces: Hf(NMe₂)₄ dissociates at its bond to NMe₂", "what_changes": "the surface", "here": "bare Ir(111)"}, {"series": "on bare Ir(111): M(NMe₂)₄ dissociates at its bond to NMe₂", "what_changes": "the central atom M", "here": "Hf"}, {"series": "on bare Ir(111): HfL₄ dissociates at its bond to L", "what_changes": "the ligand L", "here": "NMe₂"}], "method": {"slab": "The slab was cut from the bulk crystal, with 4 atomic layers. The lowest 2 are held at the bulk's places. The cell has r²SCAN+rVV10's own lattice constants. For this record DFT relaxed all but the 32 held atoms of the slab's 64 (Ir₆₄), in a periodic cell of 10.84 by 10.84 Å at 120° (1.02 nm²) that is 25 Å high.", "dft": "Plane-wave PAW DFT in our DFT code, with a cutoff of 570 eV (around which the plane waves fade out), a 3×3 mesh of k-points shifted from Γ by 0.5 and 0.5 of a step, Gaussian smearing of 0.2 eV and a dipole correction. Each gas is one molecule in a box, at the same cutoff. Structures were converged on r²SCAN+rVV10's own forces, to 0.03 eV/Å unless a doubt says otherwise, by our optimiser, in which a learned potential only chooses the next point. Each energy is then a single point with a search for lower electronic states, magnetic ones included. The values in rev-vdW-DF2 and RPBE are such single points on r²SCAN+rVV10's structures, and not those methods' own minima or saddles. RPBE has no dispersion term, so can put a state that dispersion binds, as it does a large adsorbed molecule, far too high.", "search": "Paths were searched with the potential PET-MAD (PET-MAD-S 1.6, learned from r²SCAN without spin), with D3(BJ) added. From 6 choices of reacting atoms it relaxed 271 poses with the bonds half made, tried to climb from 40 of them to saddles, and drove the bonds from 20 other starts, and found 30 paths, repeats included. The choices were of these sorts: over one Ir atom; with the molecule's Hf brought to an Ir atom bonded to nine Ir, and its N to an Ir atom bonded to nine Ir; with only the ligand brought to an Ir atom bonded to nine Ir. A second learned potential made 187 further searches for saddles and relaxed 200 poses of the adsorbed gas. The path that is given began as the second potential's proposal. 9 of the lowest paths were then tried in DFT. The record gives one that runs downhill from the gas if there is one, and otherwise the lowest, preferring those without side reactions. Each saddle has a negative curvature in DFT, and was followed down on both sides. A lower path, or another reaction altogether, may exist. Any barrier between the gas and the path's start wasn't searched for in DFT.", "zero_point_terms": "They are harmonic, from the vibrations of 14 atoms at and around the reacting bonds, with all the others held. Each is for r²SCAN+rVV10's own states, and needn't suit a method whose value is between others. None is given for a value whose free molecule isn't wholly among those atoms.", "warnings": "The optimiser's points go through the program's interface for dynamics, which can warn of a trajectory's energy whenever the search jumps to an unrelated structure. A real change of electronic state at a given structure shows against its single point, and is then listed as a doubt."}, "known_errors": ["This sort of step missed our check against measurements. Against 10 barriers from the gas to the dissociation of H₂, CH₄ and NH₃ on elemental metals, derived from experiments, r²SCAN+rVV10 was off by 0.34 eV on average (55% of their mean size), and too low in 9. Of 24 differences over 0.3 eV between those cases, r²SCAN+rVV10 had the right sign in 24, and was off by 0.26 eV (35%) on average. Most of the references are for a rigid face, where ours relaxes. That of H₂ on Ru is on the way in from the gas, where ours is a later saddle. No precursor was checked.", "In 97 random steps of this kind, searched with one potential, a second search with twice the tries found a path more than 0.1 eV lower, or one with no barrier, in 16, where barriers averaged 0.9 eV. Three slower ones hadn't ended, and neither search can find a mechanism that wasn't among its routes.", "On our structures, mostly of non-metals, VASP's single points repeated 133 of r²SCAN+rVV10's barriers to 0.008 eV on average (1% of their mean size), and 159 reaction energies to 0.012 eV (1%). A finer k-mesh moved such values by under 0.01 eV on average (under 1%), and by 0.17 eV at most.", "Energies are electronic ones, extrapolated to no smearing, with no zero-point, thermal or entropy terms and no spin–orbit coupling. They hold for this slab and coverage, and the slab's size wasn't varied for this case."], "doubts": ["Some of these results are doubtful; see the notes after them."], "reacting_bonds": {"site_and_mechanism": "with only the ligand brought to an Ir atom bonded to nine Ir", "bonds_to_break": ["Hf65–N67"], "pairs_that_the_search_drew_together": ["N67–Ir52"]}, "outcome": "One saddle was found on the path.", "values": [{"quantity": "barrier, for a later part of the step", "definition": "The energy of the saddle less that of the adsorbed complex. The path itself starts 0.64 eV above the latter, and no barrier between those two was calculated.", "eV": {"r²SCAN+rVV10": 0.69, "rev-vdW-DF2": 0.74, "RPBE": 0.97}, "agreement": "The slab's 2 methods with dispersion span 0.05 eV, or 7% of r²SCAN+rVV10's value.", "zero_point_term_to_add_eV": {"r²SCAN+rVV10": -0.02}}, {"quantity": "saddle's energy from the gas, for a later part of the step", "definition": "The energy of the saddle less that of the reactants apart. It's negative where the saddle lies below the gas's level.", "eV": {"r²SCAN+rVV10": -3.42, "rev-vdW-DF2": -2.63, "RPBE": 0.91}, "agreement": "The slab's 2 methods with dispersion agree on the sign, and span 0.79 eV, or 23% of r²SCAN+rVV10's value. RPBE, without dispersion, has the opposite sign to r²SCAN+rVV10."}, {"quantity": "reverse barrier, for a part of the step", "definition": "The energy of the saddle less that of the path's end.", "eV": {"r²SCAN+rVV10": 0.15, "rev-vdW-DF2": 0.18, "RPBE": 0.24}, "agreement": "The slab's 2 methods with dispersion span 0.03 eV, or 20% of r²SCAN+rVV10's value.", "zero_point_term_to_add_eV": {"r²SCAN+rVV10": 0.02}}, {"quantity": "adsorption energy", "definition": "The energy of the adsorbed complex less that of the reactants apart. It's negative where the gas binds, before it reacts. Only places near the reacting sites were searched.", "eV": {"r²SCAN+rVV10": -4.11, "rev-vdW-DF2": -3.38, "RPBE": -0.07}, "agreement": "The slab's 2 methods with dispersion agree on the sign, and span 0.73 eV, or 18% of r²SCAN+rVV10's value. RPBE, without dispersion, has the same sign as r²SCAN+rVV10."}, {"quantity": "reaction energy", "definition": "The energy of the path's end less that of the reactants apart. It's negative where the step releases energy. The product is the minimum in which this path ends, and may not be the lowest.", "eV": {"r²SCAN+rVV10": -3.57, "rev-vdW-DF2": -2.81, "RPBE": 0.67}, "agreement": "The slab's 2 methods with dispersion agree on the sign, and span 0.76 eV, or 21% of r²SCAN+rVV10's value. RPBE, without dispersion, has the opposite sign to r²SCAN+rVV10."}, {"quantity": "reaction energy to the lowest product found", "definition": "The same equation's energy, to the lowest product of a separate search over sites and conformers, which a learned potential proposed and DFT relaxed. No path to that product was calculated. This case's series take this value. Its route or site, before it relaxed: over one Ir atom. In it Hf65 is bonded to N94, N76, N85, Ir63, Ir59 and Ir64; N67 is bonded to C66, C68, Ir56 and Ir52.", "eV": {"r²SCAN+rVV10": -3.97, "rev-vdW-DF2": -3.11, "RPBE": 0.54}, "agreement": "The slab's 2 methods with dispersion agree on the sign, and span 0.86 eV, or 22% of r²SCAN+rVV10's value. RPBE, without dispersion, has the opposite sign to r²SCAN+rVV10."}], "notes": ["No rate is given, since the barrier or the vibrations that were calculated don't support one."], "states": {"about": "All of these are r²SCAN+rVV10's, unless a key names another method. An atom's number is its place in the cell, and a bonded neighbour is any atom within about 1.3 times the sum of the covalent radii, which at a saddle can be a mere contact. Energies count from the surface before the step, with any arriving gas far away. An imaginary wavenumber is from DFT's curvature along a direction that the optimiser's model gave, so its size is a lower limit. Atoms' moments are Hirshfeld's. Where a molecule has no bound empty level, its LUMO is a state of its box. A d band's centre is taken from 10 eV below the Fermi level to 5 eV above. The dipole is the whole cell's, and is positive where its positive end is on top.", "in_order": [{"state": "the surface before the step", "is": "a minimum", "bonded_neighbours_Å": {"Ir52": "9 Ir at 2.68 to 2.71"}, "bader_charges_e": {"Ir52": -0.07}, "work_function_eV": 5.63, "d_band_centres_from_the_fermi_level_eV": {"Ir52": -2.39}, "dipole_e_Å": 0.01}, {"state": "the arriving gas", "is": "a molecule of HfC₈H₂₄N₄", "lengths_Å": {"Hf65–N67": 2.03}, "bonded_neighbours_Å": {"Hf65": "N94 2.03, N76 2.03, N67 2.03, N85 2.03", "N67": "C68 1.44, C66 1.45, Hf65 2.03"}, "bader_charges_e": {"Hf65": 2.4, "N67": -1.27}, "homo_lumo_gap_eV": {"r²SCAN+rVV10": 4.44}}, {"state": "the adsorbed complex", "is": "a minimum off the path, the lowest that was found with the gas whole, which may lie at another site", "energy_eV": -4.11, "lengths_Å": {"Hf65–N67": 2.34, "Hf65–Ir56": 2.85, "Hf65–Ir52": 2.86}, "bonded_neighbours_Å": {"Ir52": "9 Ir at 2.68 to 2.78, Hf65 2.86", "Ir56": "9 Ir at 2.68 to 2.78, Hf65 2.85", "Hf65": "N76 2.05, N94 2.05, N85 2.34, N67 2.34, Ir56 2.85, Ir52 2.86, Ir53 3.31, Ir51 3.32", "N67": "C66 1.47, C68 1.47, Ir51 2.12, Hf65 2.34"}, "bader_charges_e": {"Ir52": -0.33, "Ir56": -0.33, "Hf65": 2.36, "N67": -1.1, "sum over the atoms from the gas": 0.42}, "work_function_eV": 3.97, "dipole_e_Å": 0.94, "other_bonds_since_the_reactants": "Ir51–Hf65, Ir51–N67, Ir52–Hf65, Ir53–Hf65, Ir53–N85 and Ir56–Hf65 formed"}, {"state": "the path's start", "is": "a minimum", "energy_eV": -3.47, "lengths_Å": {"Hf65–N67": 2.57, "N67–Ir52": 2.16}, "other_bonds_since_the_reactants": "Ir49–Hf65, Ir50–Hf65, Ir50–N94, Ir54–Hf65 and Ir54–N85 formed"}, {"state": "the saddle", "is": "a saddle", "energy_eV": -3.42, "lengths_Å": {"Hf65–N67": 3.08, "N67–Ir52": 2.08}, "imaginary_wavenumber_per_cm": 31, "bonded_neighbours_Å": {"Ir52": "N67 2.08, 9 Ir at 2.70 to 2.82", "Hf65": "N76 2.05, N85 2.13, N94 2.19, Ir49 2.56, Ir54 3.02, Ir50 3.10, C84 2.65", "N67": "C68 1.45, C66 1.46, Ir52 2.08"}, "bader_charges_e": {"Ir52": 0.21, "Hf65": 2.25, "N67": -1.03, "sum over the atoms from the gas": 0.4}, "work_function_eV": 3.43, "dipole_e_Å": 1.25, "other_bonds_since_the_reactants": "Ir49–Hf65, Ir50–Hf65, Ir50–N94, Ir54–Hf65 and Ir54–N85 formed"}, {"state": "the path's end", "is": "a minimum", "energy_eV": -3.57, "lengths_Å": {"Hf65–N67": 4.18, "N67–Ir52": 1.96}, "bonded_neighbours_Å": {"Ir52": "N67 1.96, 9 Ir at 2.70 to 2.85", "Hf65": "N76 2.05, N94 2.12, N85 2.12, Ir49 2.60, Ir50 2.83, Ir54 2.88", "N67": "C68 1.44, C66 1.44, Ir52 1.96"}, "bader_charges_e": {"Ir52": 0.25, "Hf65": 2.21, "N67": -1.0, "sum over the atoms from the gas": 0.49}, "moments_muB": {"cell": 0.24, "Ir52": 0.1, "Hf65": 0.0, "N67": 0.14}, "work_function_eV": 3.3, "dipole_e_Å": 1.32, "other_bonds_since_the_reactants": "Ir49–Hf65, Ir50–Hf65, Ir50–N94, Ir54–Hf65 and Ir54–N85 formed"}]}, "structures": {"about": "Positions in Å of the reacting groups and the atoms that hold them, with the vacuum along +z. The slab is periodic in its plane, so two bonded atoms may be printed a cell apart. The minima and saddles are r²SCAN+rVV10's.", "the path's start": "Ir49 -0.05 6.24 12.54; Ir50 -1.39 8.60 12.74; Ir52 1.35 3.96 12.75; Ir54 1.43 8.62 12.76; Hf65 0.36 6.90 15.01; C66 2.44 4.21 15.57; N67 1.19 4.47 14.84; C68 0.19 3.59 15.47; H69 2.69 3.14 15.57; H70 3.28 4.73 15.10; H71 2.34 4.55 16.61; H72 -0.81 3.79 15.07; H73 0.19 3.75 16.55; H74 0.41 2.53 15.27; C75 0.35 7.28 17.97; N76 -0.22 6.43 16.94; C77 -1.23 5.57 17.53; H78 0.91 6.70 18.72; H79 1.04 8.02 17.55; H80 -0.43 7.84 18.51; H81 -1.76 5.00 16.77; H82 -1.97 6.17 18.09; H83 -0.79 4.86 18.24; C84 2.84 7.78 15.46; N85 1.71 8.57 14.96; C86 1.84 9.90 15.56; H87 2.75 6.70 15.18; H88 2.93 7.87 16.54; H89 3.79 8.08 14.98; H90 1.12 10.60 15.15; H91 1.73 9.84 16.65; H92 2.84 10.30 15.34; C93 -1.41 9.58 15.59; N94 -1.42 8.30 14.86; C95 -2.60 7.59 15.36; H96 -0.68 10.26 15.17; H97 -2.39 10.06 15.51; H98 -1.19 9.40 16.65; H99 -2.65 6.56 14.97; H100 -2.57 7.55 16.45; H101 -3.52 8.10 15.04", "the saddle": "Ir49 -0.03 6.24 12.56; Ir50 -1.41 8.62 12.75; Ir52 1.36 3.93 12.75; Ir54 1.42 8.63 12.75; Hf65 0.10 7.08 14.97; C66 2.56 4.13 15.51; N67 1.29 4.24 14.80; C68 0.34 3.37 15.47; H69 2.93 3.09 15.52; H70 3.33 4.74 15.03; H71 2.43 4.45 16.55; H72 -0.67 3.52 15.08; H73 0.34 3.58 16.55; H74 0.59 2.30 15.33; C75 -0.11 7.09 17.90; N76 -0.55 6.32 16.76; C77 -1.58 5.37 17.14; H78 0.42 6.48 18.64; H79 0.58 7.89 17.59; H80 -0.95 7.58 18.42; H81 -1.97 4.85 16.27; H82 -2.42 5.87 17.64; H83 -1.19 4.61 17.84; C84 2.63 7.66 15.51; N85 1.61 8.58 14.96; C86 1.85 9.89 15.58; H87 2.41 6.61 15.25; H88 2.68 7.76 16.60; H89 3.62 7.85 15.07; H90 1.20 10.65 15.15; H91 1.69 9.84 16.67; H92 2.89 10.20 15.39; C93 -1.46 9.82 15.56; N94 -1.55 8.51 14.89; C95 -2.78 7.89 15.41; H96 -0.67 10.43 15.13; H97 -2.40 10.36 15.43; H98 -1.28 9.68 16.64; H99 -2.88 6.85 15.06; H100 -2.76 7.91 16.50; H101 -3.66 8.44 15.05", "the path's end": "Ir49 0.00 6.24 12.63; Ir50 -1.43 8.64 12.77; Ir52 1.33 3.90 12.78; Ir54 1.43 8.65 12.75; Hf65 -0.04 7.45 14.92; C66 2.42 4.12 15.60; N67 1.45 3.55 14.70; C68 0.43 2.78 15.36; H69 2.81 3.35 16.29; H70 3.26 4.54 15.04; H71 1.96 4.92 16.21; H72 -0.55 3.27 15.31; H73 0.69 2.58 16.40; H74 0.29 1.80 14.84; C75 0.29 6.72 17.86; N76 -0.37 6.36 16.63; C77 -1.36 5.33 16.85; H78 0.89 5.89 18.28; H79 0.98 7.57 17.71; H80 -0.43 7.03 18.64; H81 -1.83 5.03 15.91; H82 -2.16 5.68 17.53; H83 -0.92 4.44 17.31; C84 2.84 7.90 15.48; N85 1.70 8.68 14.97; C86 1.79 10.02 15.56; H87 2.77 6.85 15.16; H88 2.87 7.95 16.58; H89 3.78 8.29 15.08; H90 1.02 10.67 15.18; H91 1.73 9.95 16.66; H92 2.76 10.47 15.29; C93 -1.74 10.06 15.52; N94 -1.74 8.72 14.94; C95 -2.93 8.02 15.46; H96 -0.91 10.66 15.15; H97 -2.67 10.58 15.24; H98 -1.70 9.99 16.62; H99 -2.96 6.98 15.13; H100 -2.92 8.06 16.55; H101 -3.85 8.50 15.08"}, "notes_on_the_results": {"doubts": ["The path's start lies 0.64 eV above the adsorbed complex. No path up to it was converged, so a higher saddle may lie there. Or a much easier way may start from that complex.", "At the path's start Hf65–N67 parted already. No saddle was located for that, and one may lie higher.", "In the saddle the molecule comes within 2.1 Å of its periodic image, so the values are those of a crowded layer."]}, "run_times": ["search for the step's paths with the learned potential PET-MAD and D3(BJ) (101 atoms): 5,008 s on 16 vCPUs (Intel Xeon).", "first guesses at the step's saddles with the learned potential PET-MAD and D3(BJ) (101 atoms): 501 s on 16 vCPUs (Intel Xeon).", "searches for saddles and their ends with a learned potential, and not DFT, 3 runs (101 atoms): 21 to 153 s each on one shared H100.", "turning groups about their bonds, with no energies: 3 s on 4 vCPUs (AMD EPYC).", "relaxations with a learned potential, and not DFT, 2 runs (101 atoms): 63 to 90 s each on one shared H100.", "checks of the proposed structures with the learned potential PET-MAD and D3(BJ), 2 runs (101 atoms): 15 to 143 s each on 8 vCPUs (AMD EPYC, Intel Xeon).", "r²SCAN+rVV10 relaxation in our DFT code, with the learned potential PET-MAD choosing the steps, 9 runs (64 to 101 atoms): 95 to 470 s each on 16 vCPUs (AMD EPYC, Intel Xeon).", "r²SCAN+rVV10 single point in our DFT code, with a search for lower electronic states, 12 runs (64 to 101 atoms): 545 to 2,877 s each on 16 vCPUs (AMD EPYC, Intel Xeon).", "r²SCAN+rVV10 relaxation of a molecule in our DFT code, with the learned potential PET-MAD choosing the steps (37 atoms): 447 s on 16 vCPUs (Intel Xeon).", "r²SCAN+rVV10 single point of a molecule in our DFT code, with a search for lower electronic states (37 atoms): 137 s on 16 vCPUs (Intel Xeon).", "r²SCAN+rVV10 search for saddles and their ends in our DFT code, with the learned potential PET-MAD choosing the steps (101 atoms): 9,408 s on 16 vCPUs (Intel Xeon).", "search for the lowest product with the learned potential PET-MAD and D3(BJ) (101 atoms): 669 s on 16 vCPUs (AMD EPYC).", "rev-vdW-DF2 single point in our DFT code, with a search for lower electronic states, 2 runs (64 to 101 atoms): 251 to 696 s each on 16 vCPUs (AMD EPYC, Intel Xeon).", "RPBE single point in our DFT code, with a search for lower electronic states, 2 runs (64 to 101 atoms): 260 to 616 s each on 16 vCPUs (AMD EPYC).", "rev-vdW-DF2 single point of a molecule in our DFT code, with a search for lower electronic states (37 atoms): 32 s on 16 vCPUs (AMD EPYC).", "RPBE single point of a molecule in our DFT code, with a search for lower electronic states (37 atoms): 66 s on 16 vCPUs (Intel Xeon).", "rev-vdW-DF2 single points on 3 structures in our DFT code, with a search for lower electronic states (101 atoms): 1,331 s on 32 vCPUs (Intel Xeon).", "RPBE single points on 3 structures in our DFT code, with a search for lower electronic states (101 atoms): 1,172 s on 32 vCPUs (Intel Xeon).", "r²SCAN+rVV10 force constants by finite differences in our DFT code, 5 runs (37 to 101 atoms): 198 to 5,510 s each on 16 vCPUs (AMD EPYC, Intel Xeon)."]}